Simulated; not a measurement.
{"fragment": "CH2CN", "formula": "C2H2N", "face": "CoAl(110)", "about": "Part of a network of reactions for the thermal atomic layer deposition of CoAl on itself. The slab was cut from the crystal at rev-vdW-DF2's lattice (a = 2.839 Å), and is 6.2 Å thick, with its lowest 50% of atoms held and Al and Co outermost. It's the face that NiAl and RhAl have lowest in rev-vdW-DF2, and its surface energy is 5% above that of CoAl's own lowest, (210), at the middle of the film's range of chemical potentials. In rev-vdW-DF2's tests of this slab with Cl, CO and an adatom, a finer k-mesh than the energies' moved an energy of adsorption by up to 0.02 eV (0.8%), a wider cell (where the site was the same) by 0.006 eV (0.3%), and more held layers by 0.04 eV (1.9%), where the percentages are of those energies' mean size. The clean slab has no moment in rev-vdW-DF2, but r²SCAN+rVV10 has a magnetic state that is 41 meV an atom lower, which isn't used.", "method": "Plane-wave PAW DFT. rev-vdW-DF2 made the structures and vibrations, from starts that learned potentials proposed, and r²SCAN+rVV10, optB88-vdW and RPBE are single points on those structures. optB88-vdW is close kin to rev-vdW-DF2, so their agreement shows little, and RPBE has no dispersion, so it binds large fragments too weakly. A star marks what is adsorbed. Each fragment is alone in its cell on a clean face, where a film that grows is crowded and rough. Energies are electronic, with no zero-point energy unless they say so. The slab is Al32Co32, with its lowest 32 atoms held, in a cell of 0.91 nm² by 22.5 Å, with a dipole correction. Its k-mesh is 2×2 shifted for structures and 3×3 shifted for energies, which are extrapolated from a Gaussian smearing of 0.2 eV. Each energy had a search for lower electronic states. rev-vdW-DF2's also tested for a magnet, and the other methods have spin only where it found one. Free molecules and solids were relaxed in rev-vdW-DF2 too, in cells and meshes of their own, and each method has one cutoff for them and the slab. Atoms count as bonded within 1.22 times the sum of their covalent radii plus 0.1 Å, and hollows of different stacking aren't told apart. Wavenumbers are with the slab held still, so by the reduced mass the stretch of a bond to one of its atoms is too low, by up to about half where that atom is much the lighter.", "search": "The learned potential PET-MAD relaxed 112 starts, which were made by docking it at random sites. It then tried 64 changes to the lowest. Another learned potential relaxed 144 more starts. DFT relaxed 5 of the proposed structures.", "known_errors": ["Against 9 binding energies of H, O and small molecules on Ru, Rh and Ir, derived from measurements, the mean absolute error was 0.33 eV (29% of the mean size) in rev-vdW-DF2, 0.49 (43%) in r²SCAN+rVV10, 0.33 (29%) in optB88-vdW and 0.29 (25%) in RPBE. In rev-vdW-DF2, all of them were too strong. RPBE's error is mostly that of NH₃ and two alkanes, which it binds too weakly or not at all. In rev-vdW-DF2, 7 differences between them of over 0.2 eV (0.61 on average) were 25% off, and 100% had the right sign. So rev-vdW-DF2 missed our pass mark (0.2 eV and 25%, with differences under 50% off and 85% right in sign). Trends between faces are barely tested. No measured case had a halogen, a precursor or a large ligand, or was on Mo or a compound.", "A random 75 early fragments were searched again, about three times as hard and from another seed. In rev-vdW-DF2 that found a state over 0.1 eV lower (3% of a mean formation energy) in 6 of them, by at most 0.8 eV. The larger ones among them had had about 50 to 65 starts on PET-MAD, where later ones have 112."], "formation_energy_eV": {"reaction": "2 CH4(g) + NH3(g) → CH2CN* + 4.5 H2(g)", "rev-vdW-DF2": 2.37, "r²SCAN+rVV10": 2.64, "optB88-vdW": 2.32, "RPBE": 3.38, "range": "1.06 eV, 40% of their mean size (0.32 eV without RPBE)", "signs": "agree"}, "in_rev-vdW-DF2": {"bonded": "C to 1 Al and 1 Co; N to 1 Al and 2 Co", "bonds_to_the_slab_Å": {"C4–Co(s)": [1.92], "C4–Al(s)": [2.39], "N5–Al(s)": [1.88], "N5–Co(s)": [1.93, 2.02]}, "own_bonds_Å": {"C1–H2": 1.09, "C1–H3": 1.09, "C1–C4": 1.35, "C4–N5": 1.34}, "bader_charge_e": -1.29, "bader_charges_e": {"C1": -0.05, "H2": 0.06, "H3": 0.04, "C4": 0.07, "N5": -1.41}, "work_function_eV": {"clean": 5.0, "with_it": 4.78}, "d_band_centre_of_the_bonded_atoms_when_clean_eV": -0.72, "largest_move_of_a_slab_atom_Å": 0.21, "wavenumbers_cm-1": "77 162 308 333 385 397 529 651 765 1002 1043 1394 1585 3043 3142", "poses_and_their_eV_above_it_on_the_structures_mesh": [["C to 1 Al and 1 Co; N to 1 Al and 2 Co", 0.0], ["C to 1 Co; C to 1 Al and 2 Co; N to 2 Al and 1 Co", 0.18], ["C to 1 Co; C to 1 Al and 2 Co; N to 1 Al and 2 Co", 0.21], ["C to 1 Co; C to 2 Al and 1 Co; N to 2 Al and 1 Co", 0.38]], "structure_Å": "C1 0.00 0.00 2.70; H2 0.25 0.68 3.51; H3 0.25 -1.05 2.81; C4 -0.64 0.45 1.60; N5 -1.06 1.63 1.12; Al(s) 1.12 -0.08 0.07; Co(s) -1.36 0.08 -0.14; Al(s) -2.42 2.45 0.10; Co(s) 0.21 2.27 -0.18"}, "run_times": ["a search for a fragment's poses with the learned potential PET-MAD (69 atoms): 446 s on 16 vCPUs (Intel Xeon).", "relaxations with a learned potential, and not DFT (69 atoms): 14 s on one shared H100.", "rev-vdW-DF2 relaxation of a slab, 6 runs (64 to 69 atoms): 17 to 85 s each on 16 vCPUs (AMD EPYC, Intel Xeon).", "rev-vdW-DF2 single point on a slab, with a search for lower electronic states, 3 runs (64 to 69 atoms): 11 to 188 s each on 16 vCPUs (AMD EPYC).", "r²SCAN+rVV10 single point on a slab, with a search for lower electronic states, 2 runs (64 to 69 atoms): 62 to 203 s each on 16 vCPUs (AMD EPYC, Intel Xeon).", "optB88-vdW single point on a slab, with a search for lower electronic states, 2 runs (64 to 69 atoms): 23 to 26 s each on 16 vCPUs (AMD EPYC).", "RPBE single point on a slab, with a search for lower electronic states, 2 runs (64 to 69 atoms): 15 to 22 s each on 16 vCPUs (AMD EPYC).", "rev-vdW-DF2 force constants of an adsorbate by finite differences in the DFT code (69 atoms): 229 s on 16 vCPUs (AMD EPYC)."]}